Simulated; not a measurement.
{"formula": "HfTe2", "space_group": "P-3m1", "property": "relaxed structure and ground state", "method": {"name": "SCAN", "program": "VASP 6.6.1", "in_general": "The crystal is relaxed with density functional theory in VASP, a plane-wave PAW code, using SCAN, a meta-GGA functional, with spin. DFT starts from a learned potential's guess (PET-MAD or PET-OMat) where that lies near the starting structure, and from the starting structure too where the guess goes far. A few collinear magnetic orders are tried wherever a moment survives, and the relaxation keeps the starting symmetry unless such an order lowers it. All this is at 0 K, for perfectly ordered crystals, without zero-point energy, spin–orbit coupling, a Hubbard U or long-range dispersion forces. VASP gives the energies, forces and stresses, and our own optimiser moves the atoms and the cell, with the stress corrected for the finite cutoff."}, "structure": {"cell": {"a": 3.97, "c": 6.933}, "sites": [["Hf", "1a", 0, 0, 0], ["Te", "2d", "1/3", "2/3", 0.251]], "relaxed_in": "SCAN", "starting_structure": "a calculated one from the Materials Project", "before_relaxation": {"space_group": "P-3m1", "cell": {"a": 3.992, "c": 7.032}, "sites": [["Hf", "1a", 0, 0, 0], ["Te", "2d", "1/3", "2/3", 0.2473]]}}, "values": {"volume_Å3_per_atom": 31.55, "density_g_per_cm3": 7.61, "formation_energy_eV_per_atom": -0.855, "band_gap_eV": 0.0, "magnetic_order": "none"}, "notes_on_the_results": {"notes": ["Relaxed HfTe₂: space group P-3m1, 3 atoms in the primitive cell, 31.55 Å³ per atom, 7.61 g/cm³", "Neighbours: Hf has 6 Te at 2.88 Å [HfTe₆ octahedron]. Te has 3 Hf at 2.88 Å. The shortest Hf–Hf distance is 3.97 Å.", "The strongest bonds, judged by their lengths, form layers, and the shortest contact between those is Te–Te at 4.14 Å.", "Formation energy: −0.855 eV per atom, from hcp Hf (space group P6_3/mmc) and trigonal Te (space group P3_121).", "Magnetism: no moments.", "This is the lowest state found from two collinear starts. On the structure relaxed from parallel spins, rougher runs with fewer k-points give the states these energies in meV per Hf: no moments, −401; parallel, 0. With each relaxed and with the full k-points, this state lies 404 meV per Hf below the state without moments.", "Band gap (SCAN): none, as the valence and conduction bands overlap, by at least 0.36 eV. The density of states at the Fermi level, averaged over about 0.1 eV, is 0.18 per eV per atom."]}, "run_times": {"this_calculation": ["VASP, SCAN single point, 3 runs (3 atoms, light settings): from 28 s (288 k-points) to 90 s (288 k-points, spin-polarised) on 4 vCPUs (AMD EPYC), summing to 3.1 min.", "The learned potential PET-OMat, finite-difference Hessian to precondition DFT's relaxation, 5 runs (3 atoms): 8 to 12 s each on 4 vCPUs (AMD EPYC), summing to 52 s.", "VASP, SCAN relaxation, 3 runs (3 atoms, 243 k-points): from 3.0 min (5 steps) to 6.1 min (spin-polarised, 4 steps) on 4 vCPUs (AMD EPYC), summing to 15 min.", "VASP, SCAN relaxation, 2 runs (3 atoms, 1,536 k-points, 4 steps): 3.2 min and 6.1 min (spin-polarised) on 16 vCPUs.", "VASP, SCAN single point with band energies (3 atoms, 576 k-points, bands at 626 k-points): 9.7 min on 4 vCPUs (AMD EPYC).", "Together these used 4.4 vCPU-hours."]}}